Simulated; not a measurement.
{"formula": "Cs3Bi2Br9", "space_group": "P-3m1", "property": "the gap and the moments in a hybrid functional", "method": {"name": "a hybrid functional, starting from the crystal as relaxed in r²SCAN+rVV10", "program": "dft", "settings": {"hybrid": "r2SCAN0"}, "run_in": "r²SCAN0", "as_run": ["The DFT code calculated the crystal as relaxed in r²SCAN+rVV10, with no atom moved, in r²SCAN0, which has 25% exact exchange at every range, with the rest of exchange and correlation from r²SCAN."], "in_general": "Bands and any moments are made self-consistent in the hybrid from the ground state's magnetic order, with atoms held and without spin–orbit coupling. The less a crystal screens, the more exact exchange it needs. In our tests against 125 nonmagnetic solids' measured gaps, HSE06 was mostly nearer where PBE0 gave under 5 eV, which averaged 0.5 too wide. PBE0 was nearer above. Beyond 6.5 eV both fell short. The DFT code gives the levels and the moments, and our own scripts find the band edges among them.", "caveats": ["Spin–orbit coupling, which is left out, may narrow this gap. In our tests on 266 insulators with bismuth, pooled over methods from PBE and r²SCAN to hybrids and G₀W₀, it took 0.45 eV off the gap in the median, and up to 1.7."]}, "notes": ["The DFT code calculated the crystal as relaxed in r²SCAN+rVV10, with no atom moved, in r²SCAN0, which has 25% exact exchange at every range, with the rest of exchange and correlation from r²SCAN."], "structure": {"cell": {"a": 7.896, "c": 9.798}, "sites": [["Cs", "1a", 0, 0, 0], ["Cs", "2d", "1/3", "2/3", 0.336], ["Bi", "2d", "1/3", "2/3", 0.8068], ["Br", "3e", 0.5, 0, 0], ["Br", "6i", 0.1638, 0.8362, 0.6593]], "relaxed_in": "r²SCAN+rVV10", "starting_structure": "a measured one from the Crystallography Open Database"}, "values": {"band_gap_by_r²SCAN0_in_eV": 4.0}, "notes_on_the_results": {"notes": ["Band gap (r²SCAN0): 4.00 eV, indirect, from a point near k = (0.11, 0.11, 0) to Γ. At their nearest, the two edges' k-points lie 0.18 Å⁻¹ apart. The least direct gap is 4.02 eV, at Γ. Spin–orbit coupling, which is left out, may narrow this gap. In our tests on 266 insulators with bismuth, pooled over methods from PBE and r²SCAN to hybrids and G₀W₀, it took 0.45 eV off the gap in the median, and up to 1.7. r²SCAN+rVV10's own gap is 2.76 eV, and its least direct gap is 2.78 eV. Here k is in the reciprocal axes of the conventional cell."]}, "run_times": {"this_calculation": ["r²SCAN0 single point with band energies (14 atoms, 18 k-points, bands at 4 k-points): 39 s on 16 vCPUs (Intel Xeon)."]}}